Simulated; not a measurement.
{"kind": "the pinning of a ferroelectric domain wall by a point defect", "material": "Hf₀.₅Zr₀.₅O₂ (ordered, in planes that alternate along c)", "phase": "the polar orthorhombic phase (Pca2₁), with its long axis a, its polar and spacer layers of oxygen stacked along b, and its polar axis c. Its non-polar parent is taken as the cubic fluorite", "condition": "on its own relaxed lattice", "wall": "180° wall on (010), with the tetragonal pattern reversed and the polar layers in register, which is locally Pbca", "domains": "B is A under the operation (a,b,−c) about a cation's site of the cubic fluorite. The tetragonal pattern is the oxygen columns' alternating shift along a.", "route": "As the wall moves, the threefold oxygens pass through the cations' plane, into the next tetrahedron along c. A layer that is half switched shears towards the monoclinic phase, and isn't counted as a form of this wall.", "defect": "La in place of Hf, with a charge of −1", "site": "at (0, 0, 0) of the non-polar parent's cell", "method": "Plane-wave PAW DFT at 0 K, with no applied field and no zero-point energy, in our DFT code, whose builds are named with the runs below. The main method is r²SCAN+rVV10, on whose forces the structures were relaxed. The periodic cell has 168 sites and two walls, and is 35 Å long. Its vectors are held at the clean cell's, midway through a step. The defect repeats every 7.3 Å along the wall, one to 53 Å², and every energy is for that area. A uniform background balances its charge, with no correction. Its images make a charged sheet, whose field can attract a wall that is more polarisable than a domain. One wall was put at 4 places, 5.0 Å apart. At each, the defect began on its own site, wherever the switching had carried that, and its diffusion wasn't searched. Deep in a domain the defect lies 11.3 Å or more from either wall. Each time DFT relaxed it, the learned potential PET-MAD then relaxed 11 shaken copies, and DFT tried the lowest other forms that it found, and those from the wall's other places, if any. PET-MAD also relaxed up to 10 starts each time with one nearby oxygen moved by about 1 Å. DFT tried up to three low forms from those, and any like forms from the other places, short of a hop, which lowered none of the structures. A wall's stated distance leaves out any slide or lean of under a fifth of a step. At its lowest place, the host's moves and any empty site count from a clean cell whose wall lies only about there, which can shift them by 0.1 Å or more. A climbing elastic band joins each place to the next. It began on the clean wall's path, and on another too where PET-MAD found a lower one from other orders of the moving rows. The values in r²SCAN, PBEsol, LDA and HSE06 are single points on the main method's structures, stretched to each one's own lattice, which tend to agree better than separate relaxations would. Our DFT code's energies are on a shifted 2×2×1 k-mesh, at a cutoff of 540 eV (510 in HSE06). Its search for lower electronic states was on for each of those points, which were closed shells, without spin.", "numerical_checks": "For 55 cases in AlN, GaN and ZnO, a cell of 1.5 or 2 times the area, with longer columns, changed 54 bindings by 0.012 eV on average (7% of their mean size, and 0.15 eV at most, though some under 0.04 eV rose by half or more), and one by 0.22 eV, or 46% (GaN's N vacancy with a charge of +3, which took another form in the wider cell). But the barrier through the defect, less the clean wall's, fell in 46 of the 47 that have one, on average by about 100% of its mean size, and in nine enough to change its sign. For three defects in PbTiO₃, at 2.25 times the area, those two changes were 27% and 87%. For six at HfO₂'s Pbca wall, at twice the area, they were 7% and 104%, and for a charged vacancy the second changed sign. At another of HfO₂'s (010) walls three bindings fell by 8 to 38%, most for a charged vacancy that had held the wall partway through a step. So barriers, and such bindings, hold only for the cell that is named. Other walls of fluorites, and the niobates, hadn't been compared so. In 16 cases VASP's bindings on the same structures differed by 4% on average. Three times as many shaken copies changed none of 15 defects in AlN, HfO₂ and PbTiO₃ by over 1 meV, but shakes can miss a lower form altogether. Only fluorites can have had such starts, and the method says if they did. ", "series": ["The 180° wall on (010), with the tetragonal pattern reversed and the polar layers in register, which is locally Pbca, moving so that the threefold oxygens pass through the cations' plane, into the next tetrahedron along c, in Hf₀.₅Zr₀.₅O₂ (ordered, in planes that alternate along c), on its own relaxed lattice, with a defect at (0, 0, 0) of the non-polar parent's cell, in a supercell of 168 sites, changing the defect", "The 180° wall on (010), with the tetragonal pattern reversed and the polar layers in register, which is locally Pbca, moving so that the threefold oxygens pass through the cations' plane, into the next tetrahedron along c, in Hf₀.₅Zr₀.₅O₂ (ordered, in planes that alternate along c), with La in place of Hf, with a charge of −1, at (0, 0, 0) of the non-polar parent's cell, changing the biaxial strain", "The 180° wall on (010), with the tetragonal pattern reversed and the polar layers in register, which is locally Pbca, moving so that the threefold oxygens pass through the cations' plane, into the next tetrahedron along c, with La in place of a cation, with a charge of −1, at (0, 0, 0) of the non-polar parent's cell, in a supercell of 168 sites, changing the crystal"], "lab_check": "No measured wall energy, barrier or binding energy was found for HfO₂ or ZrO₂, so these values are unchecked. Of the first twelve 180° walls calculated in Hf₀.₅Zr₀.₅O₂, the main method's lowest is the one that is locally Pbca, which is the one that has been imaged (PMC8814215). That is a weak test, since earlier calculations agree. A preprint's line scans find more La at two of HfO₂'s walls than in the domains (arXiv:2603.15041), and our mark, set beforehand, was that La paired with a vacancy binds by over 0.05 eV at more than half of the walls. It does so at four of the six that were calculated, one of them by only 0.07 eV, and the other two give no binding, since the vacancy hops. That too is weak, as it tests only a sign, and our rule for telling a hop was settled after those runs.", "frame": "The wall lies in the xy plane, with the domain A above it and B below, and a step moves it upwards, so that B grows. From the non-polar parent, A's cations are shifted against its anions towards +x, and B's towards −x, and at a 90° wall both towards +z as well. A row is a line of atoms along x.", "meanings": "The binding energy is how far the lowest of the wall's places lies below the defect deep in the domain that it prefers. It's about zero or negative for a defect that repels the wall. The highest climb is the largest rise from any place to a later one as the wall passes, where steps beyond those calculated are taken to have the clean barrier.", "binding_energy_eV": {"r²SCAN+rVV10": 0.078, "r²SCAN": 0.08, "PBEsol": 0.071, "LDA": 0.067, "HSE06": 0.084}, "energy_deep_in_B_less_that_deep_in_A_eV": {"r²SCAN+rVV10": 0.0, "r²SCAN": 0.0, "PBEsol": 0.0, "LDA": 0.001, "HSE06": 0.0}, "clean_wall's_barrier_eV": {"r²SCAN+rVV10": 0.743, "r²SCAN": 0.774, "PBEsol": 0.729, "LDA": 0.766, "HSE06": 0.849}, "barrier_of_the_step_through_the_defect_upwards_and_downwards_eV": {"r²SCAN+rVV10": [0.838, 0.745], "r²SCAN": [0.89, 0.808], "PBEsol": [0.82, 0.737], "LDA": [0.819, 0.729], "HSE06": [0.963, 0.891]}, "highest_climb_to_pass_the_defect_upwards_and_downwards_eV": {"r²SCAN+rVV10": [0.934, 0.855], "r²SCAN": [0.958, 0.878], "PBEsol": [0.909, 0.838], "LDA": [0.953, 0.885], "HSE06": [1.03, 0.946]}, "agreement": "The methods agree on the sign of the defect's binding energy to the wall, and span 20% of the largest value. The methods agree on the sign of the barrier of the step through the defect, as the mean of its two directions, less the clean wall's, and span 90% of the largest value. The methods agree on the sign of the highest climb to pass the defect, in the harder direction, less the clean wall's barrier, and span 6% of the largest value.", "as_the_wall_passes": {"states": ["defect deep in A", "wall 8.8 Å below the defect", "top of band 1", "wall 3.8 Å below the defect", "top of band 2", "wall 1.2 Å above the defect", "top of band 3", "wall 6.3 Å above the defect", "defect deep in B"], "energies_eV": {"r²SCAN+rVV10": [0.0, -0.009, 0.627, -0.078, 0.76, 0.015, 0.856, 0.009, 0.0], "r²SCAN": [0.0, -0.01, 0.658, -0.08, 0.81, 0.001, 0.878, 0.008, 0.0], "PBEsol": [0.0, -0.008, 0.625, -0.071, 0.749, 0.012, 0.838, 0.009, 0.0], "LDA": [0.0, -0.006, 0.661, -0.067, 0.752, 0.023, 0.886, 0.009, 0.001], "HSE06": [0.0, -0.011, 0.733, -0.084, 0.879, -0.012, 0.946, 0.009, 0.0]}}, "in_r²SCAN+rVV10": {"clean_wall_energy_mJ_per_m2": -31, "single_domain": {"lattice_Å": {"a": 5.251, "b": 5.039, "c": 5.063}, "change_of_polarisation_as_the_wall_passes_by_Berry_phases_µC_per_cm2": 134.4}, "deep_in_A": {"La in place of Hf": {"distances_to_the_nearest_counter_ions_Å": [2.23, 2.31, 2.38, 2.4, 2.41, 2.44, 2.47, 3.02], "Bader_charge": 2.14}, "furthest_move_of_a_host_atom": "O, by 0.34 Å"}, "deep_in_B": {"La in place of Hf": {"distances_to_the_nearest_counter_ions_Å": [2.23, 2.31, 2.38, 2.4, 2.41, 2.44, 2.47, 3.02], "Bader_charge": 2.14}, "furthest_move_of_a_host_atom": "O, by 0.34 Å"}, "at_the_lowest_of_the_wall's_places": {"La in place of Hf": {"distances_to_the_nearest_counter_ions_Å": [2.24, 2.31, 2.38, 2.41, 2.42, 2.44, 2.47, 3.07], "Bader_charge": 2.14}, "furthest_move_of_a_host_atom": "O, by 0.36 Å"}}, "from_the_last_filled_level_to_the_first_empty_one_on_the_k-mesh_deep_in_A_deep_in_B_and_at_the_lowest_place_eV": {"about": "The charged sheet bends the bands across this cell, which can narrow these by 1 eV or more, and in a squat cell its images can widen them. So they're neither the crystal's gap nor a lone defect's level.", "r²SCAN+rVV10": [4.15, 4.15, 4.18], "HSE06": [5.21, 5.21, 5.25], "with_the_walls_and_no_defect": {"r²SCAN+rVV10": 4.6, "HSE06": 5.72}}, "structure_in_r²SCAN+rVV10": {"about": "The atoms within 3.9 Å of the defect at the lowest of the wall's places, in Å from it.", "atoms": ["La 0.000 0.000 0.000", "O 0.756 -0.738 -1.974", "O -1.348 -1.421 1.223", "O 0.771 2.031 -0.960", "O 1.328 -1.571 1.249", "O -2.170 0.631 -0.870", "O 1.330 1.280 1.601", "O -1.333 1.375 1.557", "O -1.759 -1.937 -1.606", "O 3.158 0.586 -0.866", "O 0.552 -3.250 -0.834", "Zr -2.548 2.395 0.123", "Zr 2.551 2.393 0.123", "Zr 2.543 -0.235 2.469", "Zr -2.556 -0.231 2.469", "Hf -0.019 -2.571 2.493", "O 0.673 -0.777 3.488", "Hf 0.008 2.730 2.433", "Zr -2.533 -0.246 -2.627", "Hf 0.047 -2.517 -2.669", "Zr 2.623 -0.267 -2.644", "Zr -2.512 -2.858 0.123", "Zr 2.515 -2.856 0.123", "Hf 0.040 2.751 -2.642"]}, "run_times": ["r²SCAN+rVV10 relaxation of the unit cell in our DFT code, with starts or steps proposed by the learned potential PET-MAD, and its Berry phases (12 atoms): 55 s on 8 vCPUs (AMD EPYC).", "r²SCAN+rVV10 relaxations and elastic bands of a clean wall in our DFT code, with starts or steps proposed by the learned potential PET-MAD (84 atoms): 2,424 s on 8 vCPUs (AMD EPYC).", "r²SCAN+rVV10 single points in our DFT code, with a search for lower electronic states (84 atoms): 437 s on 8 vCPUs (AMD EPYC).", "r²SCAN+rVV10 relaxations and elastic bands of the clean wall in the defect's cell, in our DFT code, with starts or steps proposed by the learned potential PET-MAD (168 atoms): 2,375 s on 16 vCPUs (AMD EPYC).", "r²SCAN+rVV10 relaxations of the defect with the wall at one place, in our DFT code, with starts or steps proposed by the learned potential PET-MAD, 6 runs (168 atoms): 209 to 339 s each on 8 vCPUs (AMD EPYC).", "r²SCAN+rVV10 relaxations in our DFT code, where the defect's forms at the wall's places differed, from each other's: 8 s on 16 vCPUs (AMD EPYC).", "a search by the learned potential PET-MAD for forms of the defect with one anion moved far, and r²SCAN+rVV10 relaxations in our DFT code of any low ones, 6 runs: 97 to 181 s each on 16 vCPUs (Intel Xeon).", "r²SCAN+rVV10 elastic bands of one step of the wall, in our DFT code, with starts or steps proposed by the learned potential PET-MAD, 3 runs (168 atoms): 763 to 1,334 s each on 16 vCPUs (AMD EPYC).", "r²SCAN+rVV10 single points in our DFT code, with a search for lower electronic states, 2 runs (168 atoms): 890 to 1,232 s each on 16 vCPUs (AMD EPYC).", "r²SCAN relaxation of the unit cell in our DFT code, with starts or steps proposed by the learned potential PET-MAD, and its Berry phases (12 atoms): 61 s on 8 vCPUs (AMD EPYC).", "r²SCAN single points in our DFT code, with a search for lower electronic states, 2 runs (168 atoms): 510 to 850 s each on 16 vCPUs (AMD EPYC).", "PBEsol relaxation of the unit cell in our DFT code, with starts or steps proposed by the learned potential PET-MAD, and its Berry phases (12 atoms): 62 s on 8 vCPUs (AMD EPYC).", "PBEsol single points in our DFT code, with a search for lower electronic states, 2 runs (168 atoms): 117 to 262 s each on 16 vCPUs (AMD EPYC).", "LDA relaxation of the unit cell in our DFT code, with starts or steps proposed by the learned potential PET-MAD, and its Berry phases (12 atoms): 55 s on 8 vCPUs (AMD EPYC).", "LDA single points in our DFT code, with a search for lower electronic states, 2 runs (168 atoms): 130 to 281 s each on 16 vCPUs (AMD EPYC).", "HSE06 relaxation of the unit cell in our DFT code, with starts or steps proposed by the learned potential PET-MAD (12 atoms): 60 s on 8 vCPUs (AMD EPYC).", "HSE06 single points in our DFT code, with a search for lower electronic states, 2 runs (168 atoms): 93 to 161 s each on one H200."]}